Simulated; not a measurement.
{"formula": "Y2Pt8As", "space_group": "Amm2", "property": "optical response and colour of a metal", "method": {"name": "r²SCAN", "program": "dft", "known_error": "In our tests on 21 metals, its reflectance near 633 nm missed the measured one by 4 percentage points in the median, but by 19 to 28 in copper, TiN and AuAl₂, and in an earlier test by 38 in VN."}, "notes": ["The spectrum is that of independent particles, without local fields or spin–orbit coupling. The free electrons' damping isn't calculated, but taken as 0.1 eV. The transitions between bands are smeared by 0.1 eV, and their lifetimes, which would smooth peaks and dips, are left out.", "A reflectance is a flat surface's at normal incidence, and the colour is that of its mirror reflection in daylight. They and ε are means over polarisations. The film is free-standing and has that mean ε, and the sunlight is AM1.5G. The sphere is far smaller than the wavelength, and a value for a range is a mean over photon energy.", "The lowest plasmon is taken as the first energy at which ε₁ rises through zero with an ε₂ under 2, or under 5 if that zero is sharp."], "structure": {"cell": {"a": 4.264, "b": 17.336, "c": 5.482}, "sites": [["Y", "4d", 0, 0.1285, 0], ["Pt", "2a", 0, 0, 0.4318], ["Pt", "2b", 0.5, 0, 0.101], ["Pt", "4d", 0, 0.2018, 0.4843], ["Pt", "4e", 0.5, 0.1127, 0.4469], ["Pt", "4e", 0.5, 0.2463, 0.7331], ["As", "2b", 0.5, 0, 0.6869]], "relaxed_in": "r²SCAN", "starting_structure": "a calculated one, made by putting other elements into a structure from the Materials Project or the Crystallography Open Database and relaxing it with the learned potential PET-OMat"}, "values": {"unscreened_plasma_energy_of_free_electrons_eV": 3.45, "least_unscreened_plasma_energy_over_polarisations_eV": 2.86, "polarisation_of_plasmon_and_onset": "along a", "lowest_plasmon_eV": null, "interband_onset_eV": null, "reflectance_percent": {"450 nm": 56, "550 nm": 58, "633 nm": 61, "650 nm": 62}, "permittivity_at_633_nm": {"ε1": -6.0, "ε2": 22}, "interband_ε2": {"0.5 eV": 80, "0.75 eV": 55, "1 eV": 50, "1.25 eV": 43, "1.5 eV": 32, "2 eV": 21, "3 eV": 12, "5 eV": 7.1}, "plasmonic_quality_−ε1/ε2_at_633_nm": 0.27, "colour_CIELAB": {"L*": 81, "a*": 1, "b*": 3, "C*": 3}, "sunlight_absorbed_by_an_opaque_piece_percent": 37, "daylight_through_a_10_nm_film_percent": 22, "width_of_hyperbolic_range_eV": 0.0, "absorption_of_a_small_sphere_in_water_um2_per_um3": {"400 to 700 nm": 16, "700 to 1350 nm": 3.9}, "mean_interband_ε2_from_800_to_2500_nm": 50}, "ground_state": {"method": "r²SCAN", "program": "dft", "energy_above_hull_meV_per_atom": 24, "magnetic_order": "none"}, "notes_on_the_results": {"notes": ["The free electrons' plasma energy is 3.45 eV (3.9 along a, 2.9 along b and 3.5 along c). The plasmon is given for light polarised along a, where the crystal conducts best. That polarisation's ε₁ first rises through zero at 6.37 eV, but with an ε₂ of 4.3 that is too damped to count as a plasmon. With such a loss a zero counts only if its width is under a fifth of its energy, and this one's width is 2.64 eV. That polarisation has no plasmon up to 24 eV.", "For light polarised along a, the ε₂ of the transitions between bands is already over 1 at 0.3 eV, the lowest energy that is looked at, so no onset is given.", "At 633 nm, depending on the polarisation, it reflects 66% along a, 60% along b and 58% along c, a contrast of 9 points by the unrounded values.", "The absorption of a small sphere of it in water has no strong, clear peak between 0.5 and 5 eV, but rises to 70 μm² per μm³ by 5 eV. The sphere's plasmon needs ε₁ near −3.5 and a small ε₂.", "From 6.37 eV to 7.36 eV, ε₁ is negative for one polarisation and positive for another, and that is the widest of several such stretches. But to count as hyperbolic it has to be larger in size than ε₂ in both, and no such range is 0.05 eV wide. Within that stretch it comes nearest at 6.56 eV, where ε is 0.49 + 4.5i along a, −0.59 + 4.6i along b and −0.01 + 5.2i along c."]}, "run_times": {"this_property": ["r²SCAN single point with independent-particle optics (11 atoms, 320 k-points, 160-point k-mesh for the optics, 202 bands, k·p interpolation between the k-points): 1.9 min on 4 vCPUs (AMD EPYC)."]}}